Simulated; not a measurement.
{"material": "Au₂Ga on BeTe(110)", "family": "metallic compounds on III–V and II–VI semiconductors", "design": {"semiconductor": "BeTe", "face": "(110)", "contact": "Au2Ga"}, "name": "Au₂Ga on BeTe(110)", "semiconductor": "BeTe", "semiconductor_face": "(110)", "contact": "Au2Ga", "contact_structure": "relaxed from COD 1510410", "contact_space_group": "Cmc2_1", "spin": "none, so any magnetic order is left out", "terminating_element": null, "segregated_element": null, "method": "Periodic cells of alternating semiconductor and contact, each with two interfaces and its own orientation of the contact, which takes the strain. The learned potential PET-MAD chose each cell's endings and arrangement. Our DFT code then relaxed all but the semiconductor's middle in r²SCAN (PAW, 480 eV). A barrier joins r²SCAN's Fermi level to the bulk's HSE06 band edges through the electrostatic potential in that middle, with spin–orbit coupling in the valence edge. It and the interface energy are means of the cell's two interfaces. The interface energy is against the bulk semiconductor and the strained contact, whose strain energy is the learned potential's, at the chemical potentials given, which are in the middle of any range that is left free, and against the pure element for any added atoms. That with no reservoir has each cell at the potentials that favour it least, of those that the two crystals allow. A relaxation has settled once its forces are under 0.12 eV/Å and the next step promises under 0.03 eV, or once they are under 0.35 eV/Å and two steps have gained under 0.03 eV.", "check_against_measurements": {"summary": "This method failed its comparison with measurements on such contacts. Against 47 published barriers of cleanly laid contacts on III–V crystals, nearly all pure metals and two on an antimony-covered face, it was 0.30 eV off (root mean square), and 0.19 eV too low on average. The difference between two contacts on one crystal was 0.22 eV off, which is worse than the 0.17 eV of predicting none, though the difference between two semiconductors under one metal did beat that. These compounds, the ordered alloys and interface energies are unchecked. So these values are this method's, and aren't known to be a real contact's.", "properties": {}}, "notes": ["every interface is clean and at 0 K; the search lets the outer 3 to 4 Å of each crystal mix, which for a reactive metal can take up most or all of the contact, as that may be only 11 Å thick", "the search is short and can miss the lowest arrangement, and the barriers have no image lowering or band bending", "the k-mesh is shifted to leave out the zone's centre, so states at a band's very edge aren't sampled; a negative barrier means that the Fermi level lies in the band, and its size is rough", "VASP supplied the band edges' small steps from the k-mesh to the true extrema, and the spin–orbit shift", "the comparison with measurements above has no II–VI crystal; in a separate one, electron barriers on ZnS, ZnTe and CdTe were nearly 0.4 eV too low"], "caution": "Some of these results are doubtful; see the notes after them.", "electron_barrier_eV": 1.77, "hole_barrier_eV": 0.64, "hse06_band_gap_eV": 2.41, "interface_energy_J_per_m2": 0.46, "interface_energy_with_no_reservoir_J_per_m2": 0.74, "values_are": "means over the cells", "cells_without_a_result": 0, "barrier_standard_error_eV": 0.15, "barrier_standard_error_is": "from the difference between a cell's two interfaces", "chemical_potentials_against_the_elements_eV": {"Be": -0.47, "Te": -0.47, "Au": -0.1, "Ga": -0.21}, "cells": [{"contact_face": "(010)", "contact_strains_percent": [0.9, -2.9], "area_angstrom2": 68.0, "formula": "Au31Be37Ga19Te42", "electron_barrier_eV": 1.85, "hole_barrier_eV": 0.56, "interface_energy_J_per_m2": 0.43, "rough_electron_barriers_at_the_semiconductors_upper_and_lower_faces_from_the_field_in_its_middle_eV": [2.12, 1.58], "k_mesh": [4, 4, 1], "largest_force_eV_per_angstrom": 0.066, "relaxation_settled": true, "thickest_mixed_layer_angstrom": 0.0, "contact_atoms": 50, "contact_atoms_over_3.6_angstrom_from_the_semiconductors": 36, "structure_from_the_learned_potential": {"lattice_angstrom": [[4.002, 5.66, 0.0], [-8.005, 5.66, 0.0], [0.069, 2.008, 41.36]], "species": ["Au", "Au", "Au", "Ga", "Ga", "Ga", "Au", "Au", "Au", "Ga", "Au", "Au", "Au", "Ga", "Ga", "Ga", "Te", "Te", "Te", "Be", "Te", "Be", "Be", "Te", "Te", "Te", "Te", "Te", "Be", "Be", "Be", "Be", "Be", "Be", "Te", "Te", "Te", "Te", "Te", "Te", "Be", "Be", "Be", "Te", "Te", "Te", "Be", "Be", "Be", "Te", "Te", "Te", "Be", "Be", "Be", "Te", "Te", "Te", "Be", "Be", "Be", "Te", "Te", "Te", "Be", "Be", "Be", "Te", "Te", "Te", "Be", "Be", "Be", "Te", "Te", "Te", "Be", "Be", "Be", "Te", "Te", "Te", "Be", "Be", "Be", "Be", "Be", "Te", "Be", "Te", "Te", "Be", "Te", "Te", "Te", "Ga", "Ga", "Au", "Ga", "Au", "Au", "Ga", "Au", "Au", "Au", "Au", "Ga", "Ga", "Au", "Au", "Au", "Au", "Au", "Au", "Au", "Au", "Au", "Ga", "Ga", "Ga", "Ga", "Ga", "Ga", "Au", "Au", "Au", "Au", "Au", "Au"], "cartesian_positions_angstrom": [[-6.053, 5.713, -17.8], [-2.561, 4.677, -18.825], [0.084, 2.343, -18.306], [-1.846, 8.794, -18.085], [-4.64, 11.163, -17.881], [1.359, 7.798, -17.591], [-3.625, 7.024, -17.634], [1.177, 4.733, -16.934], [-0.833, 6.543, -17.366], [-5.78, 8.079, -16.704], [-4.037, 4.228, -16.452], [-1.264, 3.763, -16.071], [-3.606, 9.476, -16.126], [-0.092, 5.574, -14.623], [-3.999, 11.1, -14.303], [-3.923, 5.506, -14.341], [2.047, 7.276, -14.177], [-6.014, 7.195, -14.046], [-2.051, 7.437, -14.196], [-1.957, 2.804, -12.02], [-0.005, 4.28, -12.061], [-6.037, 8.523, -11.986], [-1.989, 8.472, -11.998], [-3.97, 4.203, -11.958], [-4.004, 9.868, -11.908], [-6.004, 7.072, -10.015], [2.01, 7.069, -10.016], [-1.988, 7.066, -10.01], [0.009, 5.658, -10.026], [-3.99, 5.672, -9.994], [-4.002, 11.336, -9.958], [-1.998, 2.827, -8.005], [-6.005, 8.487, -8.0], [-1.994, 8.484, -8.001], [0.002, 4.242, -8.019], [-3.998, 4.242, -8.006], [-3.998, 9.894, -7.991], [-2.001, 7.075, -6.004], [-6.004, 7.075, -6.004], [-2.001, 1.415, -6.004], [-4.002, 5.66, -6.004], [-8.005, 5.66, -6.004], [0.0, 5.66, -6.004], [-4.002, 4.245, -4.002], [-4.002, 9.905, -4.002], [0.0, 4.245, -4.002], [-2.001, 8.49, -4.002], [-6.004, 8.49, -4.002], [-2.001, 2.83, -4.002], [-2.001, 7.075, -2.001], [-6.004, 7.075, -2.001], [-2.001, 1.415, -2.001], [-4.002, 5.66, -2.001], [-8.005, 5.66, -2.001], [0.0, 5.66, -2.001], [-4.002, 4.245, 0.0], [-4.002, 9.905, 0.0], [0.0, 4.245, 0.0], [-2.001, 8.49, 0.0], [-6.004, 8.49, 0.0], [-2.001, 2.83, 0.0], [-2.001, 7.075, 2.001], [-6.004, 7.075, 2.001], [-2.001, 1.415, 2.001], [-4.002, 5.66, 2.001], [-8.005, 5.66, 2.001], [0.0, 5.66, 2.001], [-4.002, 4.245, 4.002], [-4.002, 9.905, 4.002], [0.0, 4.245, 4.002], [-2.001, 8.49, 4.002], [-6.004, 8.49, 4.002], [-2.001, 2.83, 4.002], [-2.001, 7.075, 6.004], [-6.004, 7.075, 6.004], [-2.001, 1.415, 6.004], [-4.002, 5.66, 6.004], [-8.005, 5.66, 6.004], [0.0, 5.66, 6.004], [0.011, 4.238, 7.998], [-4.009, 4.257, 8.009], [-4.014, 9.908, 8.023], [-2.009, 8.512, 7.981], [-2.006, 2.863, 7.995], [-6.002, 8.439, 8.05], [-4.082, 5.76, 9.95], [-0.02, 5.651, 9.991], [-2.0, 7.068, 9.954], [-3.917, 11.375, 10.008], [2.006, 7.061, 9.982], [-6.017, 7.167, 10.104], [-2.023, 8.536, 11.876], [0.179, 4.345, 12.043], [-4.135, 4.402, 12.016], [-4.013, 9.882, 12.049], [-1.992, 2.846, 12.262], [-0.283, 6.373, 13.686], [-2.505, 7.357, 13.789], [-4.774, 5.746, 14.435], [-5.151, 8.326, 14.317], [-2.079, 1.696, 14.432], [0.546, 1.729, 14.556], [-3.211, 10.506, 14.583], [-2.76, 5.544, 16.026], [-0.57, 3.51, 16.053], [0.043, 6.148, 16.213], [1.989, 4.248, 16.17], [-3.144, 8.222, 16.26], [-5.464, 4.552, 16.728], [-0.669, 0.766, 16.83], [-3.063, 2.884, 17.176], [1.098, 3.013, 18.408], [-4.337, 6.822, 18.262], [-1.499, 4.958, 18.542], [-4.224, 9.687, 18.268], [-1.555, 7.821, 18.416], [1.214, 5.912, 18.808], [-6.777, 6.114, 18.79], [-4.045, 4.365, 19.106], [-1.37, 2.379, 19.249], [1.949, 4.178, 20.81], [-3.386, 8.039, 20.432], [-0.64, 6.159, 20.722], [0.51, 2.062, 21.066], [-4.984, 6.067, 21.028], [-2.17, 4.074, 21.207], [-3.607, 10.494, 21.074], [-0.873, 8.725, 21.145], [1.78, 6.706, 21.519]]}, "structure_relaxed_in_r2scan": {"lattice_angstrom": [[4.002, 5.66, 0.0], [-8.005, 5.66, 0.0], [0.048, 1.891, 41.363]], "species": ["Au", "Au", "Au", "Ga", "Ga", "Ga", "Au", "Au", "Au", "Ga", "Au", "Au", "Au", "Ga", "Ga", "Ga", "Te", "Te", "Te", "Be", "Te", "Be", "Be", "Te", "Te", "Te", "Te", "Te", "Be", "Be", "Be", "Be", "Be", "Be", "Te", "Te", "Te", "Te", "Te", "Te", "Be", "Be", "Be", "Te", "Te", "Te", "Be", "Be", "Be", "Te", "Te", "Te", "Be", "Be", "Be", "Te", "Te", "Te", "Be", "Be", "Be", "Te", "Te", "Te", "Be", "Be", "Be", "Te", "Te", "Te", "Be", "Be", "Be", "Te", "Te", "Te", "Be", "Be", "Be", "Te", "Te", "Te", "Be", "Be", "Be", "Be", "Be", "Te", "Be", "Te", "Te", "Be", "Te", "Te", "Te", "Ga", "Ga", "Au", "Ga", "Au", "Au", "Ga", "Au", "Au", "Au", "Au", "Ga", "Ga", "Au", "Au", "Au", "Au", "Au", "Au", "Au", "Au", "Au", "Ga", "Ga", "Ga", "Ga", "Ga", "Ga", "Au", "Au", "Au", "Au", "Au", "Au"], "cartesian_positions_angstrom": [[-6.068, 5.784, -17.758], [-2.527, 4.732, -18.8], [0.071, 2.401, -18.341], [-1.86, 8.85, -18.119], [-4.656, 11.182, -17.857], [1.408, 7.744, -17.591], [-3.648, 7.081, -17.687], [1.108, 4.759, -16.955], [-0.835, 6.598, -17.413], [-5.8, 8.127, -16.665], [-4.042, 4.228, -16.493], [-1.273, 3.681, -16.001], [-3.605, 9.498, -16.14], [-0.123, 5.561, -14.641], [-4.007, 11.086, -14.291], [-3.912, 5.476, -14.366], [2.033, 7.243, -14.157], [-6.006, 7.169, -14.033], [-2.055, 7.427, -14.216], [-1.957, 2.796, -11.999], [-0.003, 4.266, -12.047], [-6.033, 8.5, -11.97], [-1.986, 8.458, -12.001], [-3.971, 4.196, -11.958], [-4.002, 9.85, -11.895], [-6.004, 7.061, -9.998], [2.012, 7.06, -10.004], [-1.989, 7.056, -10.007], [0.007, 5.648, -10.022], [-3.992, 5.659, -9.994], [-4.001, 11.326, -9.956], [-1.998, 2.825, -8.004], [-6.005, 8.484, -7.998], [-1.996, 8.48, -8.004], [0.004, 4.242, -8.014], [-3.999, 4.241, -8.003], [-3.998, 9.893, -7.988], [-2.001, 7.075, -6.004], [-6.004, 7.075, -6.004], [-2.001, 1.415, -6.004], [-4.002, 5.66, -6.004], [-8.005, 5.66, -6.004], [0.0, 5.66, -6.004], [-4.002, 4.245, -4.002], [-4.002, 9.905, -4.002], [0.0, 4.245, -4.002], [-2.001, 8.49, -4.002], [-6.004, 8.49, -4.002], [-2.001, 2.83, -4.002], [-2.001, 7.075, -2.001], [-6.004, 7.075, -2.001], [-2.001, 1.415, -2.001], [-4.002, 5.66, -2.001], [-8.005, 5.66, -2.001], [0.0, 5.66, -2.001], [-4.002, 4.245, 0.0], [-4.002, 9.905, 0.0], [0.0, 4.245, 0.0], [-2.001, 8.49, 0.0], [-6.004, 8.49, 0.0], [-2.001, 2.83, 0.0], [-2.001, 7.075, 2.001], [-6.004, 7.075, 2.001], [-2.001, 1.415, 2.001], [-4.002, 5.66, 2.001], [-8.005, 5.66, 2.001], [0.0, 5.66, 2.001], [-4.002, 4.245, 4.002], [-4.002, 9.905, 4.002], [0.0, 4.245, 4.002], [-2.001, 8.49, 4.002], [-6.004, 8.49, 4.002], [-2.001, 2.83, 4.002], [-2.001, 7.075, 6.004], [-6.004, 7.075, 6.004], [-2.001, 1.415, 6.004], [-4.002, 5.66, 6.004], [-8.005, 5.66, 6.004], [0.0, 5.66, 6.004], [0.013, 4.246, 7.991], [-4.005, 4.265, 8.008], [-4.012, 9.914, 8.026], [-2.006, 8.521, 7.98], [-2.004, 2.871, 7.986], [-6.001, 8.454, 8.04], [-4.068, 5.774, 9.946], [-0.024, 5.669, 9.967], [-2.001, 7.092, 9.95], [-3.919, 11.389, 10.007], [2.009, 7.071, 9.961], [-6.015, 7.168, 10.08], [-2.004, 8.53, 11.906], [0.155, 4.367, 12.024], [-4.138, 4.417, 12.012], [-4.023, 9.87, 12.046], [-2.004, 2.847, 12.247], [-0.263, 6.42, 13.621], [-2.495, 7.372, 13.83], [-4.762, 5.77, 14.409], [-5.168, 8.351, 14.34], [-2.056, 1.682, 14.409], [0.568, 1.667, 14.505], [-3.142, 10.441, 14.579], [-2.762, 5.554, 16.034], [-0.535, 3.448, 16.095], [0.021, 6.107, 16.137], [1.981, 4.214, 16.203], [-3.199, 8.247, 16.272], [-5.426, 4.543, 16.719], [-0.701, 0.744, 16.775], [-3.081, 2.858, 17.139], [1.075, 3.06, 18.499], [-4.318, 6.832, 18.299], [-1.472, 4.947, 18.512], [-4.264, 9.702, 18.292], [-1.572, 7.832, 18.41], [1.217, 5.949, 18.776], [-6.778, 6.13, 18.725], [-4.041, 4.353, 19.077], [-1.352, 2.366, 19.236], [1.952, 4.179, 20.846], [-3.368, 8.023, 20.478], [-0.642, 6.085, 20.73], [0.502, 2.053, 21.112], [-4.962, 6.039, 21.048], [-2.243, 4.058, 21.18], [-3.588, 10.513, 21.041], [-0.872, 8.65, 21.104], [1.773, 6.714, 21.507]]}}, {"contact_face": "(010)", "contact_strains_percent": [0.9, -2.9], "area_angstrom2": 68.0, "formula": "Au30Be40Ga19Te42", "electron_barrier_eV": 1.7, "hole_barrier_eV": 0.71, "interface_energy_J_per_m2": 0.48, "rough_electron_barriers_at_the_semiconductors_upper_and_lower_faces_from_the_field_in_its_middle_eV": [1.85, 1.55], "k_mesh": [4, 4, 1], "largest_force_eV_per_angstrom": 0.042, "relaxation_settled": true, "thickest_mixed_layer_angstrom": 0.0, "contact_atoms": 49, "contact_atoms_over_3.6_angstrom_from_the_semiconductors": 36, "structure_from_the_learned_potential": {"lattice_angstrom": [[4.002, 5.66, 0.0], [-8.005, 5.66, 0.0], [0.529, -2.031, 41.299]], "species": ["Au", "Au", "Au", "Ga", "Ga", "Ga", "Au", "Au", "Au", "Ga", "Au", "Au", "Ga", "Au", "Ga", "Ga", "Be", "Te", "Be", "Te", "Te", "Te", "Te", "Te", "Be", "Be", "Be", "Be", "Be", "Be", "Te", "Te", "Te", "Te", "Te", "Te", "Be", "Be", "Be", "Te", "Te", "Te", "Be", "Be", "Be", "Te", "Te", "Te", "Be", "Be", "Be", "Te", "Te", "Te", "Be", "Be", "Be", "Te", "Te", "Te", "Be", "Be", "Be", "Te", "Te", "Te", "Be", "Be", "Be", "Te", "Te", "Te", "Be", "Be", "Be", "Te", "Te", "Te", "Be", "Be", "Be", "Be", "Be", "Te", "Be", "Te", "Te", "Be", "Be", "Be", "Te", "Te", "Te", "Te", "Te", "Te", "Be", "Be", "Au", "Ga", "Ga", "Au", "Au", "Au", "Ga", "Au", "Ga", "Au", "Ga", "Ga", "Au", "Au", "Au", "Au", "Au", "Au", "Au", "Au", "Au", "Ga", "Ga", "Ga", "Ga", "Ga", "Ga", "Au", "Au", "Au", "Au", "Au", "Au"], "cartesian_positions_angstrom": [[-2.248, 6.338, -17.116], [0.285, 4.78, -17.084], [-5.125, 8.507, -16.686], [-3.198, 9.951, -15.561], [0.32, 2.274, -16.005], [-0.19, 7.774, -16.066], [-2.024, 3.534, -15.86], [2.412, 5.309, -15.364], [-4.762, 4.874, -16.047], [-4.954, 7.098, -14.57], [-2.346, 7.806, -14.394], [-0.23, 5.838, -14.335], [-2.907, 5.29, -14.24], [0.551, 0.82, -13.913], [1.899, 7.381, -13.947], [-6.101, 8.221, -12.367], [-2.075, 8.568, -12.213], [-0.091, 4.315, -12.04], [-2.002, 2.805, -11.921], [-3.974, 10.068, -12.032], [-3.985, 4.209, -11.968], [-1.997, 7.118, -10.138], [2.012, 7.058, -9.963], [-5.989, 7.025, -9.942], [0.003, 5.686, -10.01], [-3.959, 5.666, -10.0], [-4.017, 11.298, -9.937], [-1.993, 8.47, -8.04], [-1.998, 2.833, -7.984], [-6.009, 8.513, -7.983], [-0.007, 4.259, -8.019], [-3.994, 4.244, -8.009], [-3.994, 9.881, -7.984], [-2.001, 7.075, -6.004], [-6.004, 7.075, -6.004], [-2.001, 1.415, -6.004], [-4.002, 5.66, -6.004], [-8.005, 5.66, -6.004], [0.0, 5.66, -6.004], [-4.002, 4.245, -4.002], [-4.002, 9.905, -4.002], [0.0, 4.245, -4.002], [-2.001, 8.49, -4.002], [-6.004, 8.49, -4.002], [-2.001, 2.83, -4.002], [-2.001, 7.075, -2.001], [-6.004, 7.075, -2.001], [-2.001, 1.415, -2.001], [-4.002, 5.66, -2.001], [-8.005, 5.66, -2.001], [0.0, 5.66, -2.001], [-4.002, 4.245, 0.0], [-4.002, 9.905, 0.0], [0.0, 4.245, 0.0], [-2.001, 8.49, 0.0], [-6.004, 8.49, 0.0], [-2.001, 2.83, 0.0], [-2.001, 7.075, 2.001], [-6.004, 7.075, 2.001], [-2.001, 1.415, 2.001], [-4.002, 5.66, 2.001], [-8.005, 5.66, 2.001], [0.0, 5.66, 2.001], [-4.002, 4.245, 4.002], [-4.002, 9.905, 4.002], [0.0, 4.245, 4.002], [-2.001, 8.49, 4.002], [-6.004, 8.49, 4.002], [-2.001, 2.83, 4.002], [-2.001, 7.075, 6.004], [-6.004, 7.075, 6.004], [-2.001, 1.415, 6.004], [-4.002, 5.66, 6.004], [-8.005, 5.66, 6.004], [0.0, 5.66, 6.004], [-4.008, 9.911, 8.011], [0.004, 4.253, 8.004], [-4.001, 4.234, 8.013], [-6.003, 8.496, 7.983], [-1.996, 2.83, 8.013], [-2.012, 8.492, 8.002], [-4.019, 11.329, 10.022], [0.003, 5.688, 10.001], [-5.998, 7.052, 9.95], [-4.007, 5.637, 10.028], [-2.02, 7.079, 10.003], [1.998, 7.096, 10.035], [-6.009, 8.49, 11.888], [-1.978, 2.856, 12.045], [-2.054, 8.511, 11.984], [0.028, 4.236, 11.955], [-4.044, 9.948, 12.06], [-4.032, 4.23, 12.079], [-6.027, 7.077, 13.879], [-2.104, 7.034, 13.929], [-1.823, 1.719, 14.204], [-4.053, 11.389, 14.106], [-4.076, 5.632, 14.115], [0.166, 5.474, 14.426], [1.615, 3.621, 15.474], [-2.264, 8.676, 15.982], [-1.221, 3.69, 16.119], [-4.179, 10.328, 16.167], [-4.169, 4.44, 16.12], [0.118, 5.989, 16.896], [-3.989, 7.302, 17.578], [-2.441, 5.229, 17.887], [-6.734, 8.332, 17.815], [-6.099, 5.864, 17.267], [-1.293, 2.232, 18.2], [-1.14, 7.823, 18.15], [2.09, 5.437, 18.352], [-3.242, 9.825, 18.885], [-5.048, 7.979, 20.153], [0.071, 4.135, 20.065], [-2.414, 6.181, 20.345], [-7.812, 6.771, 20.138], [-2.96, 3.416, 19.712], [-5.136, 5.073, 20.449], [-5.438, 10.436, 20.885], [0.099, 6.751, 20.374], [-2.601, 8.629, 21.151], [-6.122, 6.821, 22.234], [-0.855, 2.859, 22.058], [-3.535, 5.068, 22.493], [-4.632, 8.862, 22.952], [0.632, 5.263, 22.705], [-1.965, 7.056, 23.221], [-4.542, 11.706, 22.959], [0.672, 8.118, 22.553], [-2.014, 10.001, 23.367]]}, "structure_relaxed_in_r2scan": {"lattice_angstrom": [[4.002, 5.66, 0.0], [-8.005, 5.66, 0.0], [0.543, -2.108, 41.263]], "species": ["Au", "Au", "Au", "Ga", "Ga", "Ga", "Au", "Au", "Au", "Ga", "Au", "Au", "Ga", "Au", "Ga", "Ga", "Be", "Te", "Be", "Te", "Te", "Te", "Te", "Te", "Be", "Be", "Be", "Be", "Be", "Be", "Te", "Te", "Te", "Te", "Te", "Te", "Be", "Be", "Be", "Te", "Te", "Te", "Be", "Be", "Be", "Te", "Te", "Te", "Be", "Be", "Be", "Te", "Te", "Te", "Be", "Be", "Be", "Te", "Te", "Te", "Be", "Be", "Be", "Te", "Te", "Te", "Be", "Be", "Be", "Te", "Te", "Te", "Be", "Be", "Be", "Te", "Te", "Te", "Be", "Be", "Be", "Be", "Be", "Te", "Be", "Te", "Te", "Be", "Be", "Be", "Te", "Te", "Te", "Te", "Te", "Te", "Be", "Be", "Au", "Ga", "Ga", "Au", "Au", "Au", "Ga", "Au", "Ga", "Au", "Ga", "Ga", "Au", "Au", "Au", "Au", "Au", "Au", "Au", "Au", "Au", "Ga", "Ga", "Ga", "Ga", "Ga", "Ga", "Au", "Au", "Au", "Au", "Au", "Au"], "cartesian_positions_angstrom": [[-2.231, 6.382, -17.028], [0.238, 4.811, -17.081], [-5.252, 8.564, -16.737], [-3.288, 9.846, -15.548], [0.264, 2.271, -16.02], [-0.201, 7.855, -16.06], [-2.056, 3.593, -15.839], [2.399, 5.353, -15.381], [-4.888, 4.919, -15.927], [-4.936, 7.177, -14.629], [-2.295, 7.78, -14.338], [-0.218, 5.835, -14.336], [-2.965, 5.304, -14.199], [0.551, 0.788, -13.944], [1.856, 7.401, -13.929], [-6.052, 8.221, -12.411], [-2.045, 8.568, -12.172], [-0.069, 4.286, -12.047], [-1.996, 2.807, -11.915], [-3.963, 10.051, -11.997], [-3.973, 4.211, -11.942], [-1.983, 7.103, -10.111], [2.02, 7.056, -9.957], [-5.99, 7.028, -9.955], [0.015, 5.672, -10.018], [-3.955, 5.671, -9.986], [-4.011, 11.303, -9.926], [-1.984, 8.469, -8.039], [-1.998, 2.829, -7.988], [-6.006, 8.509, -7.992], [-0.004, 4.253, -8.015], [-3.99, 4.244, -8.002], [-3.988, 9.88, -7.977], [-2.001, 7.075, -6.004], [-6.004, 7.075, -6.004], [-2.001, 1.415, -6.004], [-4.002, 5.66, -6.004], [-8.005, 5.66, -6.004], [0.0, 5.66, -6.004], [-4.002, 4.245, -4.002], [-4.002, 9.905, -4.002], [0.0, 4.245, -4.002], [-2.001, 8.49, -4.002], [-6.004, 8.49, -4.002], [-2.001, 2.83, -4.002], [-2.001, 7.075, -2.001], [-6.004, 7.075, -2.001], [-2.001, 1.415, -2.001], [-4.002, 5.66, -2.001], [-8.005, 5.66, -2.001], [0.0, 5.66, -2.001], [-4.002, 4.245, 0.0], [-4.002, 9.905, 0.0], [0.0, 4.245, 0.0], [-2.001, 8.49, 0.0], [-6.004, 8.49, 0.0], [-2.001, 2.83, 0.0], [-2.001, 7.075, 2.001], [-6.004, 7.075, 2.001], [-2.001, 1.415, 2.001], [-4.002, 5.66, 2.001], [-8.005, 5.66, 2.001], [0.0, 5.66, 2.001], [-4.002, 4.245, 4.002], [-4.002, 9.905, 4.002], [0.0, 4.245, 4.002], [-2.001, 8.49, 4.002], [-6.004, 8.49, 4.002], [-2.001, 2.83, 4.002], [-2.001, 7.075, 6.004], [-6.004, 7.075, 6.004], [-2.001, 1.415, 6.004], [-4.002, 5.66, 6.004], [-8.005, 5.66, 6.004], [0.0, 5.66, 6.004], [-4.018, 9.92, 8.009], [-0.009, 4.262, 8.0], [-4.011, 4.246, 8.013], [-6.014, 8.503, 7.981], [-2.008, 2.839, 8.011], [-2.021, 8.5, 8.003], [-4.032, 11.348, 10.015], [-0.014, 5.707, 9.993], [-6.013, 7.072, 9.946], [-4.024, 5.657, 10.027], [-2.035, 7.096, 10.005], [1.984, 7.112, 10.027], [-6.04, 8.523, 11.876], [-2.0, 2.886, 12.028], [-2.07, 8.545, 11.98], [-0.006, 4.269, 11.933], [-4.066, 9.963, 12.035], [-4.048, 4.256, 12.066], [-6.072, 7.125, 13.852], [-2.145, 7.082, 13.934], [-1.856, 1.714, 14.165], [-4.06, 11.38, 14.086], [-4.132, 5.688, 14.094], [0.118, 5.497, 14.438], [1.565, 3.648, 15.49], [-2.197, 8.716, 15.992], [-1.232, 3.699, 16.06], [-4.17, 10.305, 16.154], [-4.128, 4.51, 16.104], [0.092, 6.078, 16.922], [-3.776, 7.227, 17.672], [-2.361, 5.062, 17.966], [-6.573, 8.31, 17.831], [-6.025, 5.886, 17.226], [-1.153, 2.187, 18.058], [-0.985, 8.065, 18.171], [2.089, 5.455, 18.33], [-3.278, 9.88, 18.874], [-5.024, 7.847, 20.137], [0.082, 4.179, 19.949], [-2.465, 6.102, 20.385], [-7.849, 6.831, 20.137], [-2.773, 3.238, 19.815], [-5.067, 4.853, 20.453], [-5.4, 10.372, 20.796], [-0.013, 6.741, 20.482], [-2.64, 8.556, 21.13], [-6.129, 6.68, 22.172], [-0.831, 2.901, 22.006], [-3.555, 5.003, 22.576], [-4.722, 8.847, 22.869], [0.667, 5.177, 22.667], [-1.954, 6.994, 23.255], [-4.587, 11.687, 22.915], [0.718, 8.052, 22.673], [-2.071, 9.88, 23.355]]}}], "notes_on_the_results": {"notes": ["in cell 1 the two interfaces together are rich in the semiconductor's anions, as the search could choose among a face's endings and add atoms; a real contact with fewer to draw on could have another barrier", "the search could add or remove atoms at the chemical potentials given, as if from a reservoir, and the interface energy includes what that gained; had the two crystals been their only source, with pure elements left over, the same cells would give 0.74 J/m², or less if those elements reacted in turn", "the learned potential has this contact's own cell up to 4% from r²SCAN's, so its choice of cells, and the strain energy that the interface energy rests on, are less sure"]}, "run_times": ["structure search with the learned potential PET-MAD, 2 runs (129 to 131 atoms): 754 to 769 s each on 16 vCPUs (AMD EPYC).", "r²SCAN relaxation in our DFT code, 2 runs (129 to 131 atoms): 116 to 158 s each on 16 vCPUs (AMD EPYC).", "r²SCAN single point in our DFT code (129 atoms): 947 s on 16 vCPUs (AMD EPYC).", "r²SCAN single point in our DFT code (131 atoms): 194 s on 16 vCPUs (AMD EPYC)."]}